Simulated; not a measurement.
{"formula": "Mn2Ti3V(PO4)6", "space_group": "P1", "property": "electric field gradients and quadrupole couplings", "method": {"name": "r²SCAN+U (U = 1.7 eV on Mn, 1.4 eV on Ti and 1 eV on V)", "program": "dft", "known_error": "In our tests on 74 crystals, none a known magnet or with a U, 83 quadrupole couplings lay typically 10% from the measured ones, but small ones can be far off, and in four salts with nearly degenerate d orbitals Fe's Mössbauer splittings were mostly 1.6 to 3 times too large."}, "notes": ["The gradients are for atoms at rest. Vzz is the tensor's principal value of largest size. A coupling is the size of eQVzz/h, for the isotope's tabulated quadrupole moment Q (Stone, IAEA, INDC(NDS)-0833, 2021). A site's number counts its element's sites in the structure's order.", "The gradients are those of the magnetic state, whose order, uneven filling of the orbitals or slight distortion can give a site a gradient or an asymmetry that the structure's symmetry forbids. Where it makes a site's atoms differ, the largest is given. An NQR line leaves out the hyperfine field of that order, which would split it.", "The remaining notes are on the crystal's structure and ground state.", "In our tests on oxides, the gap in r²SCAN with a U missed measured ones by 0.5 eV on average, and was about as often too wide as too narrow.", "r²SCAN+U can choose the wrong magnetic order, or give one to a crystal that really has none.", "With a U, an order of the d orbitals can distort a crystal far more than it really does."], "caution": "Some of these results are doubtful; see the notes after them.", "structure": {"cell": {"a": 8.551, "b": 8.566, "c": 8.581, "alpha": 60.19, "beta": 60.33, "gamma": 60.32}, "sites": [["Mn", "1a", 0, 0, 0], ["Mn", "1a", 0.4985, 0.4999, 0.4966], ["Ti", "1a", 0.146, 0.1474, 0.1464], ["Ti", "1a", 0.3563, 0.3589, 0.3569], ["Ti", "1a", 0.8524, 0.8545, 0.8531], ["V", "1a", 0.6413, 0.6407, 0.6397], ["P", "1a", 0.0372, 0.4563, 0.7523], ["P", "1a", 0.2497, 0.9575, 0.5458], ["P", "1a", 0.4538, 0.7541, 0.0374], ["P", "1a", 0.5458, 0.2512, 0.9563], ["P", "1a", 0.7517, 0.0384, 0.4548], ["P", "1a", 0.9554, 0.5468, 0.2488], ["O", "1a", 0.0088, 0.385, 0.1807], ["O", "1a", 0.0605, 0.2625, 0.9158], ["O", "1a", 0.0858, 0.9337, 0.7388], ["O", "1a", 0.1113, 0.5152, 0.3075], ["O", "1a", 0.1827, 0.0101, 0.3834], ["O", "1a", 0.2296, 0.4497, 0.5911], ["O", "1a", 0.2595, 0.9175, 0.0638], ["O", "1a", 0.3079, 0.1136, 0.5143], ["O", "1a", 0.3834, 0.1846, 0.007], ["O", "1a", 0.4112, 0.7651, 0.5514], ["O", "1a", 0.4471, 0.5924, 0.2301], ["O", "1a", 0.4861, 0.6998, 0.8797], ["O", "1a", 0.5139, 0.3088, 0.1123], ["O", "1a", 0.5524, 0.4128, 0.7634], ["O", "1a", 0.5902, 0.2308, 0.4481], ["O", "1a", 0.6145, 0.8221, 0.989], ["O", "1a", 0.6962, 0.8802, 0.4867], ["O", "1a", 0.7395, 0.0877, 0.932], ["O", "1a", 0.7629, 0.5518, 0.4086], ["O", "1a", 0.8198, 0.9887, 0.6153], ["O", "1a", 0.8802, 0.4901, 0.6934], ["O", "1a", 0.9152, 0.0634, 0.2615], ["O", "1a", 0.9329, 0.7406, 0.0847], ["O", "1a", 0.9872, 0.6167, 0.8202]], "relaxed_in": "r²SCAN+U (U = 1.7 eV on Mn, 1.4 eV on Ti and 1 eV on V)", "starting_structure": "a calculated one from the Materials Project"}, "values": {"sites": {"Mn1": {"Vzz_1e21_V_per_m2": -4.16, "asymmetry": 0.09, "isotope": "55Mn", "quadrupole_coupling_size_MHz": 33.2, "highest_NQR_line_MHz": 9.94}, "Mn2": {"Vzz_1e21_V_per_m2": -3.16, "asymmetry": 0.12, "isotope": "55Mn", "quadrupole_coupling_size_MHz": 25.2, "highest_NQR_line_MHz": 7.54}, "Ti1": {"Vzz_1e21_V_per_m2": -0.39, "asymmetry": 0.79, "isotope": "49Ti", "quadrupole_coupling_size_MHz": 2.35, "highest_NQR_line_MHz": 0.47}, "Ti2": {"Vzz_1e21_V_per_m2": -8.34, "asymmetry": 0.05, "isotope": "49Ti", "quadrupole_coupling_size_MHz": 49.8, "highest_NQR_line_MHz": 10.7}, "Ti3": {"Vzz_1e21_V_per_m2": 0.42, "asymmetry": 0.7, "isotope": "49Ti", "quadrupole_coupling_size_MHz": 2.51, "highest_NQR_line_MHz": 0.51}, "V": {"Vzz_1e21_V_per_m2": 7.05, "asymmetry": 0.95, "Vzz_axis": "at 50° to its shortest bond (to O)", "isotope": "51V", "quadrupole_coupling_size_MHz": 8.86, "highest_NQR_line_MHz": 1.72}, "P1": {"Vzz_1e21_V_per_m2": -1.97, "asymmetry": 0.67}, "P2": {"Vzz_1e21_V_per_m2": -2.03, "asymmetry": 0.65}, "P3": {"Vzz_1e21_V_per_m2": -2.42, "asymmetry": 0.57}, "P4": {"Vzz_1e21_V_per_m2": -2.02, "asymmetry": 0.56}, "P5": {"Vzz_1e21_V_per_m2": -2.06, "asymmetry": 0.65}, "P6": {"Vzz_1e21_V_per_m2": -2.11, "asymmetry": 0.59}, "O1": {"Vzz_1e21_V_per_m2": 9.67, "asymmetry": 0.05, "isotope": "17O", "quadrupole_coupling_size_MHz": 5.98, "highest_NQR_line_MHz": 1.79}, "O2": {"Vzz_1e21_V_per_m2": 9.4, "asymmetry": 0.62, "isotope": "17O", "quadrupole_coupling_size_MHz": 5.82, "highest_NQR_line_MHz": 1.64}, "O3": {"Vzz_1e21_V_per_m2": 9.45, "asymmetry": 0.59, "isotope": "17O", "quadrupole_coupling_size_MHz": 5.85, "highest_NQR_line_MHz": 1.66}, "O4": {"Vzz_1e21_V_per_m2": 9.36, "asymmetry": 0.05, "isotope": "17O", "quadrupole_coupling_size_MHz": 5.79, "highest_NQR_line_MHz": 1.74}, "O5": {"Vzz_1e21_V_per_m2": 9.71, "asymmetry": 0.05, "isotope": "17O", "quadrupole_coupling_size_MHz": 6.01, "highest_NQR_line_MHz": 1.8}, "O6": {"Vzz_1e21_V_per_m2": 9.44, "asymmetry": 0.46, "isotope": "17O", "quadrupole_coupling_size_MHz": 5.84, "highest_NQR_line_MHz": 1.69}, "O7": {"Vzz_1e21_V_per_m2": 9.39, "asymmetry": 0.63, "isotope": "17O", "quadrupole_coupling_size_MHz": 5.81, "highest_NQR_line_MHz": 1.63}, "O8": {"Vzz_1e21_V_per_m2": 9.33, "asymmetry": 0.04, "isotope": "17O", "quadrupole_coupling_size_MHz": 5.78, "highest_NQR_line_MHz": 1.73}, "O9": {"Vzz_1e21_V_per_m2": 9.69, "asymmetry": 0.06, "isotope": "17O", "quadrupole_coupling_size_MHz": 6.0, "highest_NQR_line_MHz": 1.8}, "O10": {"Vzz_1e21_V_per_m2": 9.39, "asymmetry": 0.55, "isotope": "17O", "quadrupole_coupling_size_MHz": 5.81, "highest_NQR_line_MHz": 1.66}, "O11": {"Vzz_1e21_V_per_m2": 9.43, "asymmetry": 0.47, "isotope": "17O", "quadrupole_coupling_size_MHz": 5.84, "highest_NQR_line_MHz": 1.68}, "O12": {"Vzz_1e21_V_per_m2": 9.94, "asymmetry": 0.23, "isotope": "17O", "quadrupole_coupling_size_MHz": 6.15, "highest_NQR_line_MHz": 1.83}, "O13": {"Vzz_1e21_V_per_m2": 9.37, "asymmetry": 0.04, "isotope": "17O", "quadrupole_coupling_size_MHz": 5.8, "highest_NQR_line_MHz": 1.74}, "O14": {"Vzz_1e21_V_per_m2": 9.35, "asymmetry": 0.52, "isotope": "17O", "quadrupole_coupling_size_MHz": 5.78, "highest_NQR_line_MHz": 1.66}, "O15": {"Vzz_1e21_V_per_m2": 9.45, "asymmetry": 0.46, "isotope": "17O", "quadrupole_coupling_size_MHz": 5.85, "highest_NQR_line_MHz": 1.69}, "O16": {"Vzz_1e21_V_per_m2": 9.54, "asymmetry": 0.04, "isotope": "17O", "quadrupole_coupling_size_MHz": 5.91, "highest_NQR_line_MHz": 1.77}, "O17": {"Vzz_1e21_V_per_m2": 9.83, "asymmetry": 0.05, "isotope": "17O", "quadrupole_coupling_size_MHz": 6.08, "highest_NQR_line_MHz": 1.82}, "O18": {"Vzz_1e21_V_per_m2": 9.45, "asymmetry": 0.6, "isotope": "17O", "quadrupole_coupling_size_MHz": 5.85, "highest_NQR_line_MHz": 1.65}, "O19": {"Vzz_1e21_V_per_m2": 9.54, "asymmetry": 0.61, "isotope": "17O", "quadrupole_coupling_size_MHz": 5.91, "highest_NQR_line_MHz": 1.67}, "O20": {"Vzz_1e21_V_per_m2": 9.59, "asymmetry": 0.05, "isotope": "17O", "quadrupole_coupling_size_MHz": 5.94, "highest_NQR_line_MHz": 1.78}, "O21": {"Vzz_1e21_V_per_m2": 9.78, "asymmetry": 0.12, "isotope": "17O", "quadrupole_coupling_size_MHz": 6.05, "highest_NQR_line_MHz": 1.81}, "O22": {"Vzz_1e21_V_per_m2": 9.41, "asymmetry": 0.61, "isotope": "17O", "quadrupole_coupling_size_MHz": 5.82, "highest_NQR_line_MHz": 1.64}, "O23": {"Vzz_1e21_V_per_m2": 9.43, "asymmetry": 0.61, "isotope": "17O", "quadrupole_coupling_size_MHz": 5.84, "highest_NQR_line_MHz": 1.65}, "O24": {"Vzz_1e21_V_per_m2": 9.63, "asymmetry": 0.06, "isotope": "17O", "quadrupole_coupling_size_MHz": 5.96, "highest_NQR_line_MHz": 1.79}}}, "ground_state": {"method": "r²SCAN+U", "program": "dft", "energy_above_hull_meV_per_atom": 0, "magnetic_order": "antiferromagnetic", "kind_of_order_is_decided_in_this_method": false}, "notes_on_the_results": {"notes": ["By Löwdin's projections, V's d orbitals hold 3.15 electrons, and dxy + dx²−y² − (dxz + dyz)/2 − dz² is +0.48, with z along the axis of Vzz. These counts move charge from anions to cations, so they compare only between sites with like neighbours, and to about 0.03 electron. A positive imbalance makes Vzz more positive, but uneven p orbitals, which aren't counted, often outweigh it.", "Where the asymmetry is near 1, Vzz's sign and axis say little.", "The remaining notes are on the crystal's structure and ground state.", "The crystal's structure is within 0.1 Å of space group R3.", "The crystal's relaxation began in space group R3 with 36 atoms in the primitive cell, and didn't keep that symmetry.", "The magnetic order is undecided, since the lowest states are too close to rank with confidence.", "The electrons with a U may settle in several states, and this is the lowest that a search found in this cell."]}, "run_times": {"this_property": ["r²SCAN+U single point with electric field gradients (72 atoms, 45 k-points, spin-polarised): 14 min on 16 vCPUs (AMD EPYC).", "r²SCAN+U single point (72 atoms, 45 k-points, spin-polarised): 20 min on 16 vCPUs (AMD EPYC).", "Together these used 8.9 vCPU-hours."]}}